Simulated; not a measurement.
{"formula": "Mg5Te4S", "space_group": "I-4m2", "property": "Seebeck coefficient against doping and temperature", "of": {"carriers": "electrons"}, "method": {"name": "Boltzmann equation at a constant relaxation time, on r²SCAN's bands with spin–orbit coupling and without rVV10", "program": "The DFT code and BoltzTraP2 26.3.1", "known_error": "In our only tests with gaps over 1 eV in r²SCAN, on three oxides and TiCoSb, whose gaps reach 2.2 eV, it fell short of all 14 measured coefficients, typically by a third. Our checks add no k-points between the lines that a note describes, so a value can occasionally be off by several times what they show, above all where many bands cross near an edge, as in a supercell."}, "notes": ["Each mass is that of one parabolic band with as many electrons and the same conductivity or Seebeck coefficient.", "The values without an axis are for grains of all orientations side by side.", "While one sign of carrier conducts, the coefficient depends on how the relaxation time changes with energy, and not on its length. The second set of values has scattering in proportion to the density of states, which in doped crystals missed measurements by more, nearly always falling short, and sometimes had the wrong sign.", "Doping only moves the Fermi level in the static crystal's bands, which is crude at 10²¹ per cm³. Phonon drag and polarons are left out, and whether the crystal can be so doped or so heated isn't calculated.", "The remaining notes are on the crystal's structure and ground state.", "The gap in r²SCAN+rVV10 is typically 20 to 30% too narrow, by our tests.", "With spin–orbit coupling a gap in r²SCAN+rVV10 is usually too narrow, so it needn't be nearer the real one than the gap without."], "caution": "Some of these results are doubtful; see the notes after them.", "structure": {"cell": {"a": 4.467, "c": 30.93}, "sites": [["Mg", "2a", 0, 0, 0], ["Mg", "4e", 0, 0, 0.2126], ["Mg", "4e", 0, 0, 0.3932], ["Te", "4f", 0, 0.5, 0.0534], ["Te", "4f", 0, 0.5, 0.6599], ["S", "2c", 0, 0.5, 0.25]], "relaxed_in": "r²SCAN+rVV10", "starting_structure": "a calculated one, made by putting other elements into a structure from the Materials Project or the Crystallography Open Database and relaxing it with the learned potential PET-OMat"}, "values": {"net_doping_per_cm3": [1e+18, 1e+19, 1e+20, 1e+21], "seebeck_coefficient_microvolt_per_K": {"300 K": [-333, -153, -47, null], "600 K": [-432, -241, -97, null], "900 K": [-500, -307, -147, null]}, "seebeck_coefficient_with_scattering_by_density_of_states_microvolt_per_K": {"300 K": [-280, -103, -6, null], "600 K": [-365, -174, -30, null], "900 K": [-420, -226, -62, null]}, "seebeck_coefficient_by_axis_microvolt_per_K": {"a": {"300 K": [-338, -158, -57, null], "600 K": [-444, -254, -110, null], "900 K": [-516, -323, -160, null]}, "c": {"300 K": [-323, -140, 8, null], "600 K": [-396, -200, -16, null], "900 K": [-438, -241, -55, null]}}, "conductivity_over_relaxation_time_1e18_per_ohm_m_s": {"300 K": [0.089, 0.85, 5.7, null], "600 K": [0.074, 0.71, 5.3, null], "900 K": [0.061, 0.6, 4.8, null]}, "conductivity_over_relaxation_time_by_axis_1e18_per_ohm_m_s": {"a": {"300 K": [0.094, 0.9, 7.1, null], "600 K": [0.083, 0.81, 6.8, null], "900 K": [0.073, 0.72, 6.3, null]}, "c": {"300 K": [0.081, 0.74, 2.8, null], "600 K": [0.057, 0.53, 2.3, null], "900 K": [0.038, 0.35, 1.8, null]}}, "fermi_level_above_the_conduction_band_bottom_eV": {"300 K": [-0.03, 0.04, 0.21, null], "600 K": [-0.13, 0.0, 0.19, null], "900 K": [-0.26, -0.07, 0.16, null]}, "conductivity_mass_in_electron_masses": {"300 K": [0.32, 0.33, 0.5, null], "600 K": [0.38, 0.39, 0.54, null], "900 K": [0.46, 0.47, 0.59, null]}, "seebeck_mass_in_electron_masses": {"300 K": [0.29, 0.29, 0.34, null], "600 K": [0.31, 0.31, 0.37, null], "900 K": [0.35, 0.36, 0.42, null]}, "highest_power_factor_over_relaxation_time_1e10_W_per_m_K2_s": {"300 K": 2.0, "600 K": 7.0, "900 K": 16}, "doping_at_that_power_factor_per_cm3": {"300 K": 5e+20, "600 K": 7e+20, "900 K": 7e+20}, "seebeck_coefficient_at_that_power_factor_microvolt_per_K": {"300 K": -35, "600 K": -55, "900 K": -83}, "with_a_coefficient_of_at_least_100_microvolt_per_K": {"highest_power_factor_over_relaxation_time_1e10_W_per_m_K2_s": {"300 K": 2.0, "600 K": 5.2, "900 K": 13}, "doping_at_that_power_factor_per_cm3": {"300 K": 1e+19, "600 K": 4e+19, "900 K": 4e+20}, "seebeck_coefficient_at_that_power_factor_microvolt_per_K": {"300 K": -138, "600 K": -139, "900 K": -101}}, "gap_of_these_bands_eV": 2.58}, "ground_state": {"method": "r²SCAN+rVV10", "program": "dft", "energy_above_hull_meV_per_atom": 38, "magnetic_order": "none"}, "notes_on_the_results": {"notes": ["The bands have a gap of 2.58 eV, against a gap of 2.83 eV without spin–orbit coupling.", "The sums count the calculated bands' states within 1.2 eV of the band edges, with BoltzTraP2's limit on the Fermi function's argument (fd._FD_XMAX) set to 60. For the second set, our script finds the mean squared velocity at each energy in bins of 0.005 meV, on up to eight randomly shifted k-meshes.", "BoltzTraP2 interpolated the bands from 335 k-points that symmetry leaves distinct, and misses further points near the edges by about 1 meV. The crystal's lattice planes lie up to 15.5 Å apart, so each k-point near a band edge was put on a line of 16 across the zone, at right angles to those planes. As a check, the sums were repeated with lines of half as many, and with a Fourier series that is smoother from one line to the next, each time with other random shifts. That changes the given tables of Seebeck coefficients and conductivities by 1% or less, with a coefficient's size taken as at least 86 μV/K and at most 500.", "A null Seebeck coefficient at one doping is where the Fermi level would lie over 0.5 eV beyond the gap, which wasn't calculated.", "The highest power factor is sought among the dopings of 10¹⁷ to 10²¹ per cm³ that give the coefficient the carriers' own sign, and leave the Fermi level within 0.5 eV of the gap. At 600 and 900 K it is still rising at one of those limits. At 300, 600 and 900 K its coefficient is under 100 μV/K in size, so the carriers' own conduction of heat would leave a poor thermoelectric."]}, "run_times": {"this_property": ["r²SCAN single point, 2 runs (10 atoms): 4 s (25 k-points) and 25 s (144 k-points) on 4 vCPUs.", "r²SCAN single point with band energies, 4 runs (10 atoms, 25 k-points): from 5 s (bands at 4 k-points) to 11 s (bands at 49 k-points) on 4 vCPUs, summing to 29 s.", "r²SCAN+SOC single point with band energies, 4 runs (10 atoms, 25 k-points): from 17 s (bands at 22 k-points) to 5.8 min (bands at 250 k-points) on 16 vCPUs, summing to 7.0 min.", "BoltzTraP2, band interpolation and Boltzmann transport, 3 runs (10 atoms, 22 bands): from 29 s (183 irreducible k-points) to 48 s (335 irreducible k-points) on 4 vCPUs (AMD EPYC), summing to 1.9 min.", "Together these used 2.1 vCPU-hours."]}}